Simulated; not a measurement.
{"formula": "Hf3TiSb2P2", "space_group": "P3m1", "property": "Bader charges", "method": {"name": "r²SCAN, with Bader's analysis of the density", "program": "our DFT code", "known_error": "In our tests on over 100 crystals, our DFT code's and VASP's mean charges of an element differed by 0.01 e in the median, and by about 0.3 e at most, in perchlorates, where our DFT code's match a calculation with all the electrons."}, "notes": ["Sites are numbered by element in the order of the structure's list, and are given only where an element's atoms differ by 0.05 e or more.", "A Bader charge is not an oxidation state: in a salt it's usually smaller, and in an alloy it also counts how the atoms share the space.", "Our own script averages the atoms' charges, and gives any maximum of the density on a bond between two like atoms of a non-metal or metalloid to those atoms.", "Electrons between the atoms, as in an electride, count as an atom's unless the density has a maximum there.", "The values leave out spin–orbit coupling."], "structure": {"cell": {"a": 3.767, "c": 12.967}, "sites": [["Hf", "1a", 0, 0, 0], ["Hf", "1a", 0, 0, 0.3005], ["Hf", "1b", "1/3", "2/3", 0.5106], ["Ti", "1b", "1/3", "2/3", 0.8018], ["Sb", "1a", 0, 0, 0.6619], ["Sb", "1b", "1/3", "2/3", 0.1505], ["P", "1c", "2/3", "1/3", 0.4055], ["P", "1c", "2/3", "1/3", 0.8944]], "relaxed_in": "r²SCAN", "starting_structure": "a calculated one from the Open Quantum Materials Database"}, "values": {"mean_charges_e": {"Hf": 1.63, "Ti": 1.4, "Sb": -1.23, "P": -1.91}, "charges_of_unlike_sites_e": {"Sb1": -1.18, "Sb2": -1.28, "P1": -1.96, "P2": -1.86}, "mean_basin_volumes_Å3": {"Hf": 14.3, "Ti": 10.7, "Sb": 30.0, "P": 22.9}}, "ground_state": {"method": "r²SCAN", "program": "our DFT code", "energy_above_hull_meV_per_atom": 3, "magnetic_order": "none"}, "run_times": {"this_property": ["Our DFT code, r²SCAN single point with Bader charges (8 atoms, 676 k-points): 38 s on 4 vCPUs (AMD EPYC)."]}}